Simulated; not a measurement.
{"material": "amorphous SiO₂/largely crystalline HfO₂ with an oxide layer of 75% Tc and 25% Te", "family": "dipole layers between amorphous silica and largely crystalline hafnia", "design": {"dopant": "Te", "codopant": "Tc", "share": 75}, "added_cations_1e14_per_cm2": {"Tc": 5.44, "Te": 1.81}, "method": "Learned potentials made this structure. NEP89 quenched the two films, and PET-MAD relaxed them, and then, with every mass set to 25 u, melted the middle of the stack at 5000 K, held it at 3200 K for 4.5 ps, cooled it to 1400 K in 9 ps and then to 100 K, and relaxed it. r²SCAN at 500 eV (PAW, Γ point, dipole correction) then relaxed it for up to 12 steps, towards 0.12 eV/Å. Atoms tagged 0 stayed where the potentials put them, and those tagged 2 moved as one body. The undoped stacks' and crystalline oxides' values were calculated beforehand in the DFT code, with the same PAW files. A threshold shift is the vacuum step of a blank, which is the same stack with a layer of HfO₂, less this stack's. In trials with Tc alone, no chain of bonds joined the silica to the hafnia in 8 of 11 cells. The shift of such a cell is that of two separate faces with the oxide between them, and not of a bonded gate stack.", "check_against_measurements": "This method missed its check: for six elements, differences between mean shifts were 0.32 V off, where 0.25 was allowed and predicting no change gives 0.44. That supports a large change's direction, and not its size. The other quantities are unchecked. No measured shift was compared for Tc. No measured shift was compared for Te.", "limits": "There is no silicon channel, gate metal or fixed charge, and the layer was put at the interface by hand. The potentials have no explicit long-range electrostatics. PET-MAD's energies favour large dipoles more than r²SCAN's do, so it probably exaggerates differences between layers. The slab's free faces can set its gap. The melt's height is fixed by an assumed volume for each oxide, which the added thickness mostly repeats.", "note": "This is one small glass. Its step scatters from glass to glass by 0.6 to 1.2 V, depending on the layer, so only the mean of many is a prediction. A state's shares are as the DFT code divides it among the atoms, and another division would give other shares.", "zero_of_the_shifts": "The blank only adds HfO₂ to HfO₂, which should shift nothing, yet its vacuum step lies 0.26 ± 0.05 V from that of the stack with no layer, for an unknown cause. So the zero of these shifts is unsure by about that much, and those from the blank were mostly more negative than the measured ones.", "left_out_of_the_mean_because": "the gap was under 0.2 eV", "r2SCAN": {"vacuum_step_hafnia_less_silica_eV": -2.593, "slab_gap_eV": 0.116, "highest_filled_state_shares": {"O": 0.44, "Si": 0.0, "Hf": 0.05, "Tc": 0.51, "Te": 0.0}, "lowest_empty_state_shares": {"O": 0.44, "Si": 0.0, "Hf": 0.04, "Tc": 0.53, "Te": 0.0}, "threshold_shift_V": 2.046, "largest_force_left_eV_per_angstrom": 0.136, "dopants": {"Tc": {"effective_coordination_number": 4.24, "oxygen_bond_angstrom": 1.77, "share_of_its_oxygens_on_Si": 0.1, "share_of_its_oxygens_on_Hf": 0.66}, "Te": {"effective_coordination_number": 2.97, "oxygen_bond_angstrom": 1.873, "share_of_its_oxygens_on_Si": 0.17, "share_of_its_oxygens_on_Hf": 0.83}}, "Si_O_Si_bridges": 43, "oxygens_on_one_Si": 10, "O_O_bonds": 1}, "structure_from_the_learned_potentials": {"cell_angstrom": [10.5, 10.5, 32.0], "elements": "O O Si Si O O O O O Si O O O Si Si Si O O Si O Si O O Si O Si O Si O O O O O O O Si Si O Si O Si Si Si O O O Si Si O Si O O O O Si O O Si O O O O O O Si O O O O O Si O Hf O O O O Hf Hf Hf O O O O O Hf O Hf O Hf O O O O Hf Hf O O Hf O O O Hf Hf Hf O O O O Hf O O Hf O O Hf Hf O O O O O O O O Hf O Hf O O O O Hf O O O Hf Hf O Hf O O Hf O O Tc O O Tc O O O O O O Te Tc O Tc O O Tc O O O Te O O O Tc O O O O O O O", "tags": "010111000101001111101011001110110110000000100001010000011011101101010011221212221111212121112222121211121222112221121122122111121112122122211212111111111111111111111111111111111", "positions_angstrom": [[4.548, 9.423, 6.361], [9.94, 3.598, 9.324], [1.286, 8.733, 8.97], [0.553, 2.519, 9.808], [0.235, 3.753, 12.283], [4.084, 1.903, 10.991], [8.358, 1.677, 8.531], [8.595, 7.397, 7.824], [8.01, 4.345, 7.636], [4.59, 5.851, 10.249], [7.079, 8.586, 5.871], [10.46, 1.616, 10.999], [4.397, 6.359, 8.748], [4.321, 5.8, 7.251], [6.129, 9.749, 12.717], [5.67, 1.71, 11.252], [8.965, 8.348, 10.386], [7.926, 5.111, 12.419], [8.23, 6.065, 13.684], [0.946, 1.65, 8.513], [9.334, 7.214, 9.286], [2.76, 8.645, 8.282], [6.239, 1.071, 9.902], [3.83, 7.962, 12.27], [8.089, 6.135, 5.645], [7.242, 4.876, 6.292], [5.06, 8.931, 11.783], [3.503, 2.871, 9.842], [6.534, 3.09, 11.574], [6.336, 0.711, 5.389], [5.81, 0.834, 12.572], [6.922, 6.392, 14.572], [6.229, 2.314, 7.428], [7.652, 9.606, 12.182], [2.488, 8.877, 12.482], [0.662, 1.818, 6.902], [0.393, 9.435, 6.295], [3.767, 2.085, 8.363], [6.037, 2.273, 5.831], [2.039, 2.406, 6.326], [8.977, 3.139, 8.1], [6.831, 1.205, 8.429], [1.296, 9.825, 11.945], [0.237, 0.528, 5.996], [6.647, 10.227, 7.808], [4.456, 2.57, 5.69], [3.451, 2.866, 6.945], [8.929, 8.659, 11.986], [1.895, 8.942, 5.853], [0.033, 4.462, 15.322], [9.952, 2.892, 6.817], [6.951, 3.549, 5.319], [3.434, 4.455, 7.228], [9.718, 8.455, 5.702], [8.378, 7.651, 6.237], [4.273, 4.269, 10.105], [1.966, 3.22, 10.165], [3.227, 8.516, 6.708], [10.32, 9.363, 12.396], [9.386, 5.304, 14.557], [1.398, 0.804, 12.792], [3.613, 6.975, 6.381], [3.62, 6.772, 11.159], [7.21, 3.647, 10.392], [6.135, 9.835, 6.31], [8.685, 5.873, 9.96], [0.512, 7.299, 9.146], [8.83, 7.415, 13.014], [0.296, 9.447, 7.908], [5.799, 5.492, 6.685], [7.515, 5.22, 10.876], [1.397, 9.646, 10.317], [1.591, 10.479, 25.151], [5.426, 8.733, 24.672], [8.415, 4.833, 21.462], [0.223, 10.483, 26.624], [4.157, 10.032, 22.706], [9.428, 1.728, 26.251], [1.59, 6.979, 25.15], [9.428, 8.727, 26.254], [6.668, 7.157, 22.959], [9.464, 2.845, 22.279], [6.686, 10.075, 23.066], [4.318, 9.283, 16.48], [5.471, 6.982, 26.63], [5.436, 7.628, 15.159], [8.283, 10.478, 26.68], [5.15, 5.344, 22.604], [2.703, 1.729, 24.868], [8.06, 6.725, 20.862], [8.812, 9.456, 18.27], [4.236, 7.379, 22.723], [0.224, 6.982, 26.625], [8.283, 3.479, 26.678], [4.175, 8.727, 26.255], [6.84, 6.979, 25.156], [4.203, 7.263, 13.65], [0.176, 5.235, 24.667], [10.044, 8.79, 22.632], [7.951, 1.729, 24.868], [8.392, 1.269, 20.034], [1.157, 3.024, 19.419], [0.456, 1.468, 22.542], [1.591, 3.479, 25.15], [4.512, 1.66, 22.634], [8.282, 6.978, 26.681], [5.471, 10.481, 26.629], [7.952, 5.23, 24.867], [6.575, 3.726, 22.962], [10.167, 4.897, 22.504], [7.954, 8.728, 24.868], [5.472, 3.481, 26.63], [4.175, 5.228, 26.256], [6.0, 10.476, 18.578], [1.287, 3.515, 22.98], [4.176, 1.728, 26.257], [2.646, 8.624, 22.282], [5.176, 5.445, 18.149], [0.176, 8.733, 24.668], [5.425, 5.234, 24.673], [1.462, 7.265, 23.046], [0.223, 3.48, 26.623], [3.03, 3.48, 26.678], [9.473, 0.155, 22.807], [1.484, 9.827, 18.307], [2.471, 3.695, 21.15], [9.325, 6.279, 19.368], [6.84, 10.478, 25.157], [5.839, 8.935, 20.869], [0.766, 8.741, 20.938], [6.008, 1.589, 21.438], [3.031, 10.478, 26.679], [0.259, 4.952, 18.771], [0.176, 1.734, 24.666], [2.704, 8.729, 24.864], [7.17, 7.713, 19.189], [9.427, 5.229, 26.252], [6.839, 3.479, 25.156], [5.424, 1.734, 24.672], [7.638, 2.906, 21.352], [9.412, 6.83, 22.508], [3.03, 6.979, 26.678], [7.57, 9.913, 19.776], [2.703, 5.229, 24.866], [2.657, 1.723, 21.708], [0.079, 2.188, 12.874], [1.104, 7.109, 18.565], [6.118, 5.777, 20.855], [10.148, 1.931, 19.28], [1.471, 5.3, 15.173], [5.488, 1.297, 16.119], [2.212, 5.002, 17.934], [3.793, 5.338, 20.883], [0.362, 0.887, 20.533], [9.008, 1.729, 13.153], [3.038, 4.943, 16.252], [4.831, 0.245, 17.248], [3.173, 8.459, 20.186], [5.627, 8.739, 22.552], [10.176, 1.328, 17.748], [0.303, 2.956, 14.684], [1.596, 8.543, 19.351], [3.996, 3.659, 22.658], [6.129, 6.05, 10.724], [3.878, 6.585, 16.215], [8.25, 7.732, 17.603], [0.872, 5.041, 20.906], [9.252, 3.499, 19.364], [10.199, 4.471, 16.911], [5.13, 4.65, 19.605], [3.48, 1.002, 17.909], [8.516, 8.775, 21.167], [3.966, 3.313, 19.603], [6.767, 8.257, 16.65], [1.474, 10.161, 23.036], [5.992, 9.274, 14.228], [6.559, 3.622, 19.673]]}, "structure_after_r2SCAN": {"cell_angstrom": [10.5, 10.5, 32.0], "elements": "O O Si Si O O O O O Si O O O Si Si Si O O Si O Si O O Si O Si O Si O O O O O O O Si Si O Si O Si Si Si O O O Si Si O Si O O O O Si O O Si O O O O O O Si O O O O O Si O Hf O O O O Hf Hf Hf O O O O O Hf O Hf O Hf O O O O Hf Hf O O Hf O O O Hf Hf Hf O O O O Hf O O Hf O O Hf Hf O O O O O O O O Hf O Hf O O O O Hf O O O Hf Hf O Hf O O Hf O O Tc O O Tc O O O O O O Te Tc O Tc O O Tc O O O Te O O O Tc O O O O O O O", "tags": "010111000101001111101011001110110110000000100001010000011011101101010011221212221111212121112222121211121222112221121122122111121112122122211212111111111111111111111111111111111", "positions_angstrom": [[4.548, 9.423, 6.361], [9.945, 3.578, 9.339], [1.286, 8.733, 8.97], [0.568, 2.506, 9.803], [-0.021, 3.663, 12.208], [4.113, 1.877, 11.015], [8.358, 1.677, 8.531], [8.595, 7.397, 7.824], [8.01, 4.345, 7.636], [4.635, 5.808, 10.232], [7.079, 8.586, 5.871], [10.507, 1.535, 10.968], [4.397, 6.359, 8.748], [4.321, 5.8, 7.251], [6.234, 9.655, 12.722], [5.698, 1.647, 11.267], [8.989, 8.299, 10.391], [8.046, 5.0, 12.361], [8.44, 5.909, 13.622], [0.946, 1.65, 8.513], [9.344, 7.186, 9.269], [2.76, 8.645, 8.282], [6.247, 1.033, 9.903], [3.925, 7.861, 12.311], [8.089, 6.135, 5.645], [7.242, 4.876, 6.292], [5.159, 8.817, 11.816], [3.525, 2.838, 9.854], [6.578, 3.023, 11.593], [6.336, 0.711, 5.389], [5.853, 0.731, 12.573], [7.162, 6.151, 14.579], [6.229, 2.314, 7.428], [7.761, 9.55, 12.209], [2.587, 8.785, 12.513], [0.662, 1.818, 6.902], [0.393, 9.435, 6.295], [3.767, 2.085, 8.363], [6.037, 2.273, 5.831], [2.039, 2.406, 6.326], [8.977, 3.139, 8.1], [6.831, 1.205, 8.429], [1.392, 9.728, 11.959], [0.237, 0.528, 5.996], [6.647, 10.227, 7.808], [4.456, 2.57, 5.69], [3.451, 2.866, 6.945], [9.02, 8.583, 11.987], [1.895, 8.942, 5.853], [0.352, 4.349, 15.182], [9.952, 2.892, 6.817], [6.951, 3.549, 5.319], [3.434, 4.455, 7.228], [9.718, 8.455, 5.702], [8.378, 7.651, 6.237], [4.303, 4.233, 10.092], [1.983, 3.172, 10.214], [3.227, 8.516, 6.708], [10.423, 9.247, 12.412], [9.666, 5.188, 14.458], [1.484, 0.724, 12.73], [3.613, 6.975, 6.381], [3.684, 6.688, 11.2], [7.212, 3.574, 10.376], [6.135, 9.835, 6.31], [8.708, 5.828, 9.919], [0.512, 7.299, 9.146], [8.937, 7.308, 12.981], [0.296, 9.447, 7.908], [5.799, 5.492, 6.685], [7.562, 5.147, 10.838], [1.459, 9.596, 10.334], [2.275, 9.694, 24.966], [6.11, 7.948, 24.487], [9.112, 4.127, 21.256], [0.906, 9.697, 26.439], [4.78, 9.28, 22.592], [10.112, 0.943, 26.066], [2.274, 6.194, 24.965], [10.112, 7.942, 26.069], [7.34, 6.325, 22.805], [10.198, 2.112, 22.032], [7.244, 9.485, 22.922], [4.724, 8.841, 16.542], [6.155, 6.196, 26.445], [5.68, 7.4, 15.121], [8.967, 9.693, 26.495], [5.884, 4.595, 22.415], [3.387, 0.944, 24.683], [8.756, 6.038, 20.65], [9.302, 8.919, 18.101], [4.893, 6.531, 22.618], [0.907, 6.196, 26.44], [8.966, 2.694, 26.493], [4.859, 7.942, 26.07], [7.523, 6.194, 24.971], [4.324, 7.139, 13.689], [0.86, 4.449, 24.482], [10.758, 8.035, 22.439], [8.635, 0.944, 24.683], [9.134, 0.582, 19.886], [1.903, 2.282, 19.255], [1.15, 0.698, 22.362], [2.274, 2.694, 24.966], [5.323, 0.845, 22.429], [8.966, 6.193, 26.496], [6.155, 9.695, 26.444], [8.636, 4.445, 24.682], [7.316, 2.942, 22.761], [10.882, 4.179, 22.296], [8.637, 7.943, 24.683], [6.155, 2.695, 26.445], [4.859, 4.443, 26.071], [6.497, 9.851, 18.673], [1.997, 2.752, 22.803], [4.86, 0.942, 26.072], [3.367, 7.82, 22.126], [5.773, 4.723, 17.932], [0.86, 7.948, 24.483], [6.109, 4.448, 24.488], [2.138, 6.474, 22.871], [0.906, 2.695, 26.438], [3.714, 2.694, 26.493], [10.168, -0.593, 22.606], [2.371, 9.114, 18.194], [3.209, 2.936, 21.027], [10.074, 5.658, 19.246], [7.524, 9.693, 24.972], [6.591, 8.174, 20.756], [1.534, 7.962, 20.746], [6.734, 0.889, 21.122], [3.715, 9.693, 26.494], [0.88, 4.306, 18.573], [0.86, 0.948, 24.481], [3.388, 7.944, 24.679], [7.804, 7.027, 18.99], [10.111, 4.443, 26.068], [7.523, 2.694, 24.971], [6.108, 0.949, 24.487], [8.376, 2.212, 21.108], [10.102, 6.096, 22.319], [3.714, 6.193, 26.493], [8.193, 9.299, 19.732], [3.387, 4.444, 24.681], [3.405, 0.962, 21.511], [0.137, 2.095, 12.811], [1.883, 6.388, 18.381], [6.805, 5.049, 20.602], [10.924, 1.218, 19.122], [1.772, 5.219, 15.08], [6.317, 0.655, 16.176], [2.735, 4.185, 17.553], [4.522, 4.572, 20.732], [1.092, 0.109, 20.334], [9.153, 1.518, 13.279], [3.416, 4.594, 15.86], [5.458, -0.264, 17.28], [3.973, 7.624, 20.044], [6.251, 7.972, 22.41], [10.955, 0.592, 17.591], [0.664, 2.869, 14.507], [2.421, 7.787, 19.188], [4.748, 2.853, 22.49], [6.176, 5.983, 10.722], [4.273, 6.185, 16.226], [8.674, 7.293, 17.332], [1.599, 4.293, 20.726], [9.981, 2.775, 19.135], [10.559, 4.198, 16.764], [5.836, 3.913, 19.384], [4.176, 0.672, 17.826], [9.236, 8.066, 20.974], [4.624, 2.654, 19.347], [7.169, 7.996, 16.576], [2.141, 9.37, 22.842], [6.159, 9.086, 14.213], [7.278, 2.923, 19.372]]}, "run_times": ["melt and quench of 2 cells with the learned potential PET-MAD, 64 runs (177 atoms): 2,347 to 5,969 s each on 4 vCPUs (AMD EPYC, Intel Xeon).", "r²SCAN relaxation, 125 runs (177 atoms): 145 to 1,381 s each on 16 vCPUs (AMD EPYC, Intel Xeon).", "HSE06 single point, 3 runs (177 atoms): 746 to 1,164 s each on 16 vCPUs (AMD EPYC)."]}